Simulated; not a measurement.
{"formula": "Sr8Ni3N8", "space_group": "C2/m", "property": "magnetic ground state among collinear orders", "method": {"name": "r²SCAN", "program": "dft", "known_error": "On insulators without a U in our tests, it told rightly whether a magnet has a net moment or is an antiferromagnet in 124 of 135, missed measured ordered moments by 0.4 μB on average, and gave an order to 9 of 22 that really have none. Its competing phases and elements may have used any of our builds. Put on one zero, their energies agreed within 0.13 meV per atom in nine of ten, but about one magnetic run in fifty ended in another state."}, "notes": ["The moments are spins alone, and a site's is that within a sphere whose radius is about 0.4 of its atom's shortest bond.", "A label such as Ni1 counts that element's sites, in the structure's order."], "caution": "Some of these results are doubtful; see the notes after them.", "values": {"magnetic_order": "antiferromagnetic", "kind_of_order_is_decided_in_this_method": true, "net_moment_μB_per_formula_unit": 0.0, "site_moments_μB": {"Ni1": [1.08, -1.08], "Ni2": [1.32, -1.32], "N1": [0.32, -0.32], "N2": [0.31, -0.31], "N3": [0.42, -0.42], "N4": [0.18, -0.18]}, "list_of_orders": [{"order": "parallel spins", "energy_meV_per_magnetic_atom": 0}, {"order": "the ground state's order (spins opposed in half of the Ni2–Ni2 pairs at 5.10 Å, all of the Ni1–Ni1 pairs at 5.26 Å, half of the Ni1–Ni2 pairs at 5.29 Å and none at 5.64 Å)", "energy_meV_per_magnetic_atom": 0.5}, {"order": "spins opposed in half of the Ni2–Ni2 pairs at 5.10 Å, none of the Ni1–Ni1 pairs at 5.26 Å, none of the Ni1–Ni2 pairs at 5.29 Å and none at 5.64 Å", "energy_meV_per_magnetic_atom": 1.2}, {"order": "spins opposed in all of the Ni2–Ni2 pairs at 5.10 Å, none of the Ni1–Ni1 pairs at 5.26 Å, half of the Ni1–Ni2 pairs at 5.29 Å and half at 5.64 Å", "energy_meV_per_magnetic_atom": 11.5}]}, "structure": {"cell": {"a": 18.571, "b": 5.285, "c": 7.489, "beta": 105.54}, "sites": [["Sr", "4i", 0.097, 0, 0.4602], ["Sr", "4i", 0.17, 0, 0.9801], ["Sr", "4i", 0.3012, 0, 0.6792], ["Sr", "4i", 0.4699, 0, 0.2462], ["Ni", "2a", 0, 0, 0], ["Ni", "4i", 0.3115, 0, 0.2868], ["N", "4i", 0.0262, 0, 0.7938], ["N", "4i", 0.22, 0, 0.3345], ["N", "4i", 0.3234, 0, 0.0601], ["N", "4i", 0.3981, 0, 0.4956]], "relaxed_in": "r²SCAN", "starting_structure": "a calculated one from the Materials Project"}, "ground_state": {"method": "r²SCAN", "program": "dft", "energy_above_hull_meV_per_atom": 92}, "notes_on_the_results": {"notes": ["By their coarse meshes of k-points, the list's energies can be several meV off.", "Spins are opposed in half of the Ni2–Ni2 pairs at 5.04 Å and in half at 5.13 Å. The spins form (110) layers 1.6 to 1.9 Å apart, three up and three down.", "This is the lowest state found from 16 collinear starts. The list's distances and energies, per Ni, are from rougher runs with fewer k-points, on the structure relaxed from parallel spins. With the two compared states relaxed and with the full k-points, this state lies 11.4 meV per Ni below parallel spins. The list leaves out further states, from +1.4 up. In the list, the states at 0, +1.2 and +11.5 are metals.", "This order ends lower than in the list, after a relaxation that shifts atoms by up to 0.04 Å.", "Without a U, the gap in r²SCAN of a compound with moments on an open d shell can be several times too narrow."]}}